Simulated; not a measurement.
{"formula": "Zr3CoNiAuAl3", "space_group": "P-6", "property": "relaxed structure and formation energy", "method": {"name": "r²SCAN", "program": "our DFT code", "known_error": "On magnetic metals in our tests, it missed measured formation enthalpies by 0.08 eV per atom and volumes by 2% on average. Its competing phases and elements may have used one too. Put on one zero, their energies agreed within 0.13 meV per atom in nine of ten, but about one magnetic run in fifty ended in another state."}, "notes": ["A learned potential took the relaxation's first steps, and DFT finished it. No distortion of lower symmetry was looked for, except any that an order of spins or orbitals brings, so the crystal may be unstable against one.", "The values with spin–orbit coupling rest on a further run, with no atom moved and the spins started along c. All the others leave it out. In our tests on six compounds, our DFT code and VASP differed by 0.01 eV per atom on average in the coupling's effect on the formation energy.", "The hull is built from a list of measured and predicted phases of these elements, in the same method. Most of those were relaxed by a learned potential and then loosely by DFT, which in a few left the potential's cell as it was.", "In our tests the cohesive energies of 22 transition metals missed by 0.4 eV per atom on average, and a compound carries its elements' errors in proportion.", "The states at the Fermi level are averaged over about 0.1 eV.", "Our list of phases has no other structure of this formula, so none was compared.", "r²SCAN puts the magnetic metals Cr, Fe and Co too low in energy beside many of their compounds, so one that has been made can seem unstable, most of all where that element is among its competing phases. In our tests, the formation energies of CoSb, Co₂P, Zr₂Co, HfCo₂, FeGe, FeSi and Cr₃Si lay about 0.1 to 0.2 eV per atom above measured ones, but those of Pt's alloys with Cr or Fe (CrPt₃, FePt, FePt₃ and Fe₃Pt) lay about as far below."], "caution": "Some of these results are doubtful; see the notes after them.", "structure": {"cell": {"a": 7.06, "c": 3.475}, "sites": [["Zr", "3j", 0.3059, 0.0554, 0], ["Co", "1b", 0, 0, 0.5], ["Ni", "1c", "1/3", "2/3", 0], ["Au", "1f", "2/3", "1/3", 0.5], ["Al", "3k", 0.0866, 0.6629, 0.5]], "relaxed_in": "r²SCAN", "before_relaxation": {"source": "a calculated one from the Open Quantum Materials Database", "space_group": "P-6", "cell": {"a": 7.105, "c": 3.487}, "sites": [["Zr", "3j", 0.3043, 0.0539, 0], ["Co", "1b", 0, 0, 0.5], ["Ni", "1c", "1/3", "2/3", 0], ["Au", "1f", "2/3", "1/3", 0.5], ["Al", "3k", 0.0846, 0.662, 0.5]]}}, "values": {"formation_energy_eV_per_atom": -0.664, "energy_above_hull_meV_per_atom": 0, "cohesive_energy_eV_per_atom": 5.18, "band_gap_eV": 0.0, "states_at_fermi_level_per_eV_per_atom": 0.33, "unenhanced_sommerfeld_coefficient_mJ_per_K2_per_mol_of_atoms": 0.77, "density_g_per_cm3": 7.41, "volume_Å3_per_atom": 16.66, "magnetic_order": "antiferromagnetic", "kind_of_order_is_decided_in_this_method": false, "net_moment_μB_per_formula_unit": 0.0, "formation_energy_with_spin_orbit_eV_per_atom": -0.677, "band_gap_with_spin_orbit_eV": 0.0, "states_at_fermi_level_with_spin_orbit_per_eV_per_atom": 0.33, "dimensions_of_bonding": 3, "is_polar": false, "nearest_neighbours_Å": {"Ni–Al": 2.45, "Zr–Co": 2.64, "Au–Al": 2.7}, "neighbours": {"Zr": "2 Co at 2.64 Å, 1 Ni at 2.85 Å, 2 Au at 2.89 Å, 6 Al (2 at 2.97, 2 at 3.04 and 2 at 3.10 Å) and 4 Zr (2 at 3.45 and 2 at 3.47 Å)", "Co": "6 Zr at 2.64 Å and 3 Al at 2.74 Å", "Ni": "6 Al at 2.45 Å and 3 Zr at 2.85 Å", "Au": "3 Al at 2.70 Å and 6 Zr at 2.89 Å", "Al": "2 Ni at 2.45 Å (90° apart), 1 Au at 2.70 Å, 1 Co at 2.74 Å, 6 Zr (2 at 2.97, 2 at 3.04 and 2 at 3.10 Å) and 2 Al at 2.99 Å"}, "shortest_distances_of_other_pairs_Å": {"Co–Co": 3.47, "Ni–Ni": 3.47, "Au–Au": 3.47}, "lowest_mixture_of_other_formulas": [{"formula": "Zr3NiAu2Al3", "space_group": "P-62m", "share_of_atoms": 0.5, "formation_energy_eV_per_atom": -0.721, "structure_is_from": "OQMD"}, {"formula": "Zr3Co2NiAl3", "space_group": "P-62m", "share_of_atoms": 0.5, "formation_energy_eV_per_atom": -0.588, "structure_is_from": "OQMD"}], "energy_above_that_mixture_meV_per_atom": -9}, "notes_on_the_results": {"notes": ["The formation energy is relative to ω-Zr (lower in r²SCAN than its usual form), ferromagnetic fcc Co (lower in r²SCAN than its usual form), ferromagnetic fcc Ni, fcc Au and fcc Al.", "The magnetic order is undecided, since the lowest states are too close to rank with confidence. DFT often gives a metal weak moments that the real one lacks, so this one's may not be real."]}, "run_times": {"relaxation_and_ground_state": ["The learned potential PET-OMat, first guess at the structure, which DFT may not use (9 atoms): 7 s on 4 vCPUs (Intel Xeon).", "Our DFT code, r²SCAN single point, 7 runs (9 atoms): from 11 s (250 k-points, light settings) to 53 s (686 k-points) on 4 vCPUs (AMD EPYC), summing to 3.1 min.", "Our DFT code, r²SCAN single point, 4 runs (18 atoms, spin-polarised): from 19 s (5×5×5 k-mesh, light settings) to 2.1 min (512 k-points) on 16 vCPUs (AMD EPYC), summing to 4.1 min.", "Our DFT code, r²SCAN relaxation, 3 runs (5 steps): from 14 s (9 atoms, 297 k-points) to 5.7 min (18 atoms, 512 k-points, spin-polarised) on 16 vCPUs (AMD EPYC), summing to 6.2 min.", "Our DFT code, r²SCAN single point with band energies (18 atoms, 512 k-points, bands at 224 k-points, spin-polarised): 3.9 min on 16 vCPUs (AMD EPYC).", "Our DFT code, r²SCAN single point with density of states, 2 runs (18 atoms, 75 k-points, 600-point k-mesh for the density of states, spin-polarised): 84 s to 1.8 min each on 16 vCPUs (AMD EPYC).", "Our DFT code, r²SCAN+SOC single point with density of states (18 atoms, 75 k-points, 600-point k-mesh for the density of states): 9.2 min on 16 vCPUs (AMD EPYC).", "Together these used 7.3 vCPU-hours."]}}